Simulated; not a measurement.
{"formula": "Ba3Fe2RhO9", "space_group": "P-3m1", "property": "band gap", "method": {"name": "HSE06, without phonons or spin–orbit coupling", "program": "dft", "known_error": "In our tests on 44 magnetic insulators of 3d metals, HSE06 missed the measured gap, mostly an edge of absorption, by 0.7 eV on average, and was usually too wide."}, "notes": ["Whether the gap is direct is judged in the zone of the magnetic cell, which is twice as large as the crystal's primitive cell and folds its bands.", "An atomic sphere holds only a third to three quarters of a 4d or 5d ion's spin.", "The remaining notes are on the crystal's structure and ground state.", "r²SCAN+U can choose the wrong magnetic order, or give one to a crystal that really has none."], "caution": "Some of these results are doubtful; see the notes after them.", "structure": {"cell": {"a": 5.693, "c": 6.982}, "sites": [["Ba", "1a", 0, 0, 0], ["Ba", "2d", "1/3", "2/3", 0.3359], ["Fe", "2d", "1/3", "2/3", 0.8543], ["Rh", "1b", 0, 0, 0.5], ["O", "3e", 0.5, 0, 0], ["O", "6i", 0.1618, 0.8382, 0.6605]], "relaxed_in": "r²SCAN+U (U = 2.5 eV on Fe)", "starting_structure": "a calculated one from the Alexandria database"}, "values": {"band_gap_eV": 1.07, "gap_type": "indirect", "least_direct_gap_eV": 1.17, "sizes_of_the_largest_moments_within_atomic_spheres_μB": {"Fe": 3.87, "Rh": 1.36, "O": 0.25}}, "ground_state": {"method": "r²SCAN+U", "program": "dft", "energy_above_hull_meV_per_atom": 15, "band_gap_eV": 0.45, "magnetic_order": "antiferromagnetic"}, "notes_on_the_results": {"notes": ["HSE06 can hold up moments and open a false gap in a compound of a 4d or 5d metal that is really a metal, as many ruthenates and molybdates are.", "The remaining notes are on the crystal's structure and ground state.", "The crystal lies 15 meV per atom above another structure of this formula, one built by analogy with a form of Ba₃Fe₂TiO₉, in space group P6_3mc.", "The ground state leaves out spin–orbit coupling, which is strong on Rh, and can change or remove the moments, and with them the order and any gap."]}, "run_times": {"this_property": ["HSE06 single point with band energies (30 atoms, 36 k-points, bands at 3 k-points, spin-polarised): 1.8 min on 16 vCPUs (AMD EPYC)."]}}